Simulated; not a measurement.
{"subject": "Diffusion of Ag along the coincidence interface of Cu(111) with Al-terminated α-Al2O3(0001)", "series": ["Solutes and the host's own atoms diffusing along the coincidence interface of Cu(111) with Al-terminated α-Al2O3(0001), in which the moving element changes", "Diffusion of Ag along interfaces of Cu (fcc), in which the liner or cap changes"], "method": "Plane-wave PAW r²SCAN, at a cutoff of 540 eV, with no spin–orbit coupling, zero-point energy, tunnelling or entropy. The periodic cell has 175 sites and one defect, 9.1 Å from its images. Its size is fixed, as are the atoms at its second interface, 15.0 Å away through the Cu and 10.1 Å on the other side. The perfect crystal's cell has 108 sites, and meshes that are about as dense. A learned potential proposed the defect's forms and the hops between them, some of several atoms at once, from 4.5 Å into the Cu, where heights are negative, to 1.0 Å beyond the interface. The guest wasn't tried on the sites of the Al2O3 or inside that, where it may lie lower. An optimiser of ours then relaxed on r²SCAN's forces the forms that might be lowest, and the forms and saddles of the lowest routes, aiming at 0.03 eV/Å, on 6 k-points and with a Gaussian smearing of 0.25 eV. Those runs had no spin. It passed by those of the host's hops that the potential, corrected by the case's DFT results, put about 0.3 eV or more under their route's top. Hops in which atoms pass from site to site in a ring round the cell were left out. Each relaxed hop was traced from end to end, in steps that move no atom by more than about 1 Å, so a short one may have no points but its ends and its top. No frequencies were calculated. Each energy is a single point on 33 k-points, with a search for lower electronic states, extrapolated from a smearing of 0.15 eV. There the program solves a few k-points and interpolates to the rest, and the search's trials take a coarser mesh. The other methods are such single points on r²SCAN's deciding structures, on 33 k-points, scaled to their own volume of Cu: PBEsol (510 eV, lengths × 0.9964) and RPBE (510 eV, lengths × 1.0269). Lengths, charges and moments are r²SCAN's. A route is a chain of hops that carries Ag on without end, at least partly along the named direction, and its migration barrier is its highest point over that defect's lowest form. A guest and its vacancy or extra atom travel together, within about half the cell's width, so routes on which they part are left out. Each activation energy counts from the lowest state in its own cell, so where the interface binds the mover it can have a higher one than the crystal and still carry more. An activation energy adds the cost of forming that defect from the lowest state of Ag in the same cell, with the host's atoms taken from or given to the perfect crystal.", "known_errors": "In random cases without a gap, a second search, twice as hard and on another potential, changed the easiest direction's value by 0.03 eV on average (2% of the mean value), and by over 0.1 eV in 4 of 32, and the other direction's by 0.02 eV on average (1% of the mean value), and by over 0.1 eV in 3 of 32. In tests, mostly of metals' grain boundaries, a new search in a cell of about twice the area changed the easiest direction's value by 0.15 eV on average (8% of the mean value), and by over 0.1 eV in 7 of 12, and the other direction's by 0.13 eV on average (6% of the mean value), and by over 0.1 eV in 3 of 11. One ordered boundary or interface at 0 K isn't a real one, which is more disordered and has many routes.", "lab_check": "This sort missed its lab check, of activation energies along wires' interfaces. Differences between liners or caps were off by 0.39 eV, or 128% of their measured size. Real liners and caps are often amorphous, and ours are crystals.", "clean_interface": {"method": "r²SCAN", "surface_cells_of_wire_and_partner": [13, 4], "angle_between_their_shortest_lattice_vectors_deg": 13.9, "wire_strain_percent": 0, "partner_principal_strains_percent": [-4.2, -4.2], "wire_thickness_A": 15.0, "partner_thickness_A": 10.1, "wire_atoms_in_a_full_layer": 13, "wire_atoms_added_at_the_interface": 4, "wires_outer_layers": [{"atoms": 4, "spacing_from_the_partners_first_layer_A": 0.79}, {"atoms": 13, "spacing_from_the_partners_first_layer_A": 2.64}], "pairs_across_the_interface": {"Cu-Al": {"shortest_A": 2.63, "within_3.04_A": {"pairs_per_nm2": 30.6, "mean_A": 2.77}}, "Cu-O": {"shortest_A": 2.0, "within_2.38_A": {"pairs_per_nm2": 16.7, "mean_A": 2.08}}}, "work_of_parting_one_layer_within_the_wire_J_m2": 2.94, "found_by": "learned potentials' searches over translations and the number of the wire's atoms, with the lowest forms relaxed in r²SCAN. The orientation and termination were chosen, and the interface was kept sharp."}, "doubts": ["Some of these results are doubtful; see the notes after them."], "in_the_perfect_crystal": [{"defect": "Ag on a site", "searched": {"PET-MAD": {"starts": 5, "forms": 1}, "r²SCAN": {"forms": 1}}, "forms": [{"form": "A", "Ag": {"neighbours_A": {"Cu": [2.59, 2.59, 2.59, 2.59, 2.59, 2.59, 2.59, 2.59, 2.59, 2.59, 2.59, 2.6]}, "next_atom_beyond_those_A": 3.57, "Voronoi_volume_A3": 12.3, "from_the_nearest_Cu_site_A": 0.0, "Bader_charge_e": -0.17}, "over_the_lowest_form_eV": {"r²SCAN": 0.0}}], "lowest_form_over_the_lowest_state_of_Ag_here_eV": {"r²SCAN": 0.0, "PBEsol": 0.0, "RPBE": 0.0}}, {"defect": "Ag in place of Cu, with one Cu vacancy", "searched": {"PET-MAD": {"starts": 20, "forms": 6, "paths": 13}, "r²SCAN": {"forms": 2, "paths": 2, "further_tops_looked_at": 1}}, "forms": [{"form": "A", "Ag": {"neighbours_A": {"Cu": [2.55, 2.55, 2.55, 2.55, 2.59, 2.59, 2.63, 2.64, 2.64, 2.64, 2.69]}, "next_atom_beyond_those_A": 3.43, "Voronoi_volume_A3": 13.5, "from_the_nearest_Cu_site_A": 0.14, "Bader_charge_e": -0.15}, "emptiest_Cu_site_before_it_was_emptied": {"neighbours_A": {"Cu": [2.53, 2.53, 2.53, 2.53, 2.53, 2.53, 2.53, 2.53, 2.53, 2.53, 2.53, 2.53]}, "next_atom_beyond_those_A": 3.58, "Voronoi_volume_A3": 11.4}, "nearest_atom_to_that_site_now_A": 2.38, "Ag_to_that_A": 2.38, "over_the_lowest_form_eV": {"r²SCAN": 0.0}}, {"form": "B", "Ag": {"neighbours_A": {"Cu": [2.58, 2.59, 2.59, 2.59, 2.59, 2.59, 2.6, 2.6, 2.6, 2.6, 2.6, 2.6]}, "next_atom_beyond_those_A": 3.56, "Voronoi_volume_A3": 12.3, "from_the_nearest_Cu_site_A": 0.02, "Bader_charge_e": -0.17}, "emptiest_Cu_site_before_it_was_emptied": {"neighbours_A": {"Cu": [2.53, 2.53, 2.53, 2.53, 2.53, 2.53, 2.53, 2.53, 2.53, 2.53, 2.53, 2.53]}, "next_atom_beyond_those_A": 3.58, "Voronoi_volume_A3": 11.4}, "nearest_atom_to_that_site_now_A": 2.45, "Ag_to_that_A": 4.36, "over_the_lowest_form_eV": {"r²SCAN": 0.15}}], "lowest_form_over_the_lowest_state_of_Ag_here_eV": {"r²SCAN": 1.0, "PBEsol": 1.11, "RPBE": 0.88}, "main_hops": [{"hop": 1, "between_forms": ["A", "A"], "atoms_that_move_A": [["Ag", 2.24]], "Ag_at_the_top": {"neighbours_A": {"Cu": [2.44, 2.44, 2.44, 2.44, 2.77, 2.77, 2.77, 2.77]}, "next_atom_beyond_those_A": 3.3, "Voronoi_volume_A3": 15.3, "Bader_charge_e": -0.05}, "top_over_its_two_ends_eV": {"r²SCAN": [0.63, 0.63]}, "top_over_the_lowest_form_eV": {"r²SCAN": 0.63}}, {"hop": 2, "between_forms": ["A", "B"], "atoms_that_move_A": [["Cu", 2.43]], "Cu_at_the_top": {"neighbours_A": {"Cu": [2.34, 2.34, 2.34, 2.34]}, "next_atom_beyond_those_A": 2.72, "Voronoi_volume_A3": 14.4, "Bader_charge_e": 0.08}, "top_over_its_two_ends_eV": {"r²SCAN": [0.8, 0.65]}, "top_over_the_lowest_form_eV": {"r²SCAN": 0.8}}], "lowest_route_in_any_direction": {"hops_in_a_repeat": 7, "repeat_A": 2.53, "highest_hop": 2, "migration_barrier_eV": {"r²SCAN": 0.8, "PBEsol": 0.81, "RPBE": 0.69}}}, {"defect": "Ag as an interstitial, or on a site beside an interstitial Cu atom", "not_calculated": "The learned potential put this defect's forms, and any routes that it found, over 1 eV above another's."}], "at_the_interface": [{"defect": "Ag on a site", "searched": {"PET-MAD": {"starts": 28, "forms": 12}, "r²SCAN": {"forms": 1}}, "forms": [{"form": "A", "Ag": {"height_A": -1.07, "neighbours_A": {"Cu": [2.62, 2.63, 2.63, 2.64, 2.64, 2.65]}, "next_atom_beyond_those_A": 2.93, "Voronoi_volume_A3": 15.7, "from_the_nearest_Cu_site_A": 0.39, "Bader_charge_e": 0.0}, "over_the_lowest_form_eV": {"r²SCAN": 0.0}}]}, {"defect": "Ag in place of Cu, with one Cu vacancy", "searched": {"PET-MAD": {"starts": 292, "forms": 227, "paths": 434}, "r²SCAN": {"forms": 19, "paths": 14, "further_tops_looked_at": 2}}, "forms": [{"form": "A", "Ag": {"height_A": -1.02, "neighbours_A": {"Cu": [2.63, 2.63, 2.63, 2.64, 2.65, 2.66, 2.81, 2.83, 2.9], "O": [3.01, 3.22], "Al": [3.1]}, "next_atom_beyond_those_A": 3.31, "Voronoi_volume_A3": 15.8, "from_the_nearest_Cu_site_A": 0.8, "Bader_charge_e": -0.04}, "emptiest_Cu_site_before_it_was_emptied": {"height_A": 0.31, "neighbours_A": {"O": [2.0, 2.07, 2.19], "Cu": [2.27, 2.49, 2.49]}, "next_atom_beyond_those_A": 2.63, "Voronoi_volume_A3": 11.8}, "nearest_atom_to_that_site_now_A": 1.47, "Ag_to_that_A": 1.47, "over_the_lowest_form_eV": {"r²SCAN": 0.0}}, {"form": "B", "Ag": {"height_A": -1.01, "neighbours_A": {"Cu": [2.61, 2.62, 2.63, 2.64, 2.64, 2.65, 2.86, 2.88, 2.94, 2.99, 3.21], "O": [3.09, 3.22], "Al": [3.19]}, "next_atom_beyond_those_A": 3.34, "Voronoi_volume_A3": 15.7, "from_the_nearest_Cu_site_A": 0.5, "Bader_charge_e": -0.01}, "emptiest_Cu_site_before_it_was_emptied": {"height_A": 0.31, "neighbours_A": {"O": [2.0, 2.07, 2.19], "Cu": [2.27, 2.49, 2.49]}, "next_atom_beyond_those_A": 2.63, "Voronoi_volume_A3": 11.8}, "nearest_atom_to_that_site_now_A": 1.9, "Ag_to_that_A": 2.92, "over_the_lowest_form_eV": {"r²SCAN": 0.01}}, {"form": "C", "Ag": {"height_A": -1.12, "neighbours_A": {"Cu": [2.58, 2.61, 2.62, 2.62, 2.62, 2.66, 2.81, 2.84, 2.85, 2.93], "Al": [2.82], "O": [2.99]}, "next_atom_beyond_those_A": 3.48, "Voronoi_volume_A3": 15.3, "from_the_nearest_Cu_site_A": 0.44, "Bader_charge_e": -0.19}, "emptiest_Cu_site_before_it_was_emptied": {"height_A": 0.31, "neighbours_A": {"O": [2.0, 2.07, 2.19], "Cu": [2.27, 2.49, 2.49]}, "next_atom_beyond_those_A": 2.63, "Voronoi_volume_A3": 11.8}, "nearest_atom_to_that_site_now_A": 1.9, "Ag_to_that_A": 2.39, "over_the_lowest_form_eV": {"r²SCAN": 0.1}}, {"form": "D", "Ag": {"height_A": -1.28, "neighbours_A": {"Cu": [2.57, 2.58, 2.59, 2.62, 2.62, 2.65, 2.67, 2.68, 2.73, 2.78], "Al": [2.73], "O": [3.17]}, "next_atom_beyond_those_A": 3.7, "Voronoi_volume_A3": 14.4, "from_the_nearest_Cu_site_A": 0.28, "Bader_charge_e": -0.4}, "emptiest_Cu_site_before_it_was_emptied": {"height_A": 0.31, "neighbours_A": {"O": [2.0, 2.07, 2.19], "Cu": [2.27, 2.49, 2.49]}, "next_atom_beyond_those_A": 2.63, "Voronoi_volume_A3": 11.8}, "nearest_atom_to_that_site_now_A": 1.89, "Ag_to_that_A": 3.01, "over_the_lowest_form_eV": {"r²SCAN": 0.26}}, {"form": "E", "Ag": {"height_A": -1.27, "neighbours_A": {"Cu": [2.54, 2.6, 2.67, 2.68, 2.7, 2.72, 2.78, 2.81, 2.81, 2.81], "Al": [2.73]}, "next_atom_beyond_those_A": 3.23, "Voronoi_volume_A3": 15.8, "from_the_nearest_Cu_site_A": 0.37, "Bader_charge_e": -0.34}, "emptiest_Cu_site_before_it_was_emptied": {"height_A": -1.44, "neighbours_A": {"Cu": [2.48, 2.48, 2.49, 2.53, 2.57, 2.58, 2.59, 2.6, 2.6, 2.63]}, "next_atom_beyond_those_A": 2.92, "Voronoi_volume_A3": 13.3}, "nearest_atom_to_that_site_now_A": 2.2, "Ag_to_that_A": 2.2, "over_the_lowest_form_eV": {"r²SCAN": 0.97}}, {"form": "F", "Ag": {"height_A": -1.31, "neighbours_A": {"Cu": [2.51, 2.6, 2.63, 2.67, 2.69, 2.71, 2.71, 2.75, 2.78, 3.01], "Al": [2.74], "O": [3.21]}, "next_atom_beyond_those_A": 3.57, "Voronoi_volume_A3": 15.9, "from_the_nearest_Cu_site_A": 0.24, "Bader_charge_e": -0.34}, "emptiest_Cu_site_before_it_was_emptied": {"height_A": -1.44, "neighbours_A": {"Cu": [2.48, 2.48, 2.49, 2.53, 2.57, 2.58, 2.59, 2.6, 2.6, 2.63]}, "next_atom_beyond_those_A": 2.92, "Voronoi_volume_A3": 13.3}, "nearest_atom_to_that_site_now_A": 2.32, "Ag_to_that_A": 2.32, "over_the_lowest_form_eV": {"r²SCAN": 1.05}}, {"form": "G", "Ag": {"height_A": -1.47, "neighbours_A": {"Cu": [2.43, 2.52, 2.54, 2.59, 2.59, 2.6, 2.6, 2.62, 2.68, 2.76], "Al": [2.86]}, "next_atom_beyond_those_A": 3.36, "Voronoi_volume_A3": 13.3, "from_the_nearest_Cu_site_A": 0.33, "Bader_charge_e": -0.45}, "emptiest_Cu_site_before_it_was_emptied": {"height_A": 0.31, "neighbours_A": {"O": [2.0, 2.07, 2.19], "Cu": [2.27, 2.49, 2.49]}, "next_atom_beyond_those_A": 2.63, "Voronoi_volume_A3": 11.8}, "nearest_atom_to_that_site_now_A": 1.97, "Ag_to_that_A": 2.69, "host_atoms_well_off_their_sites": 1, "over_the_lowest_form_eV": {"r²SCAN": 1.09}}], "main_hops": [{"hop": 1, "between_forms": ["one that isn't listed", "one that isn't listed"], "atoms_that_move_A": [["Ag", 2.57]], "Ag_at_the_top": {"height_A": -2.51, "neighbours_A": {"Cu": [2.49, 2.5, 2.5, 2.5, 2.72, 2.74, 2.75, 2.77, 2.82]}, "next_atom_beyond_those_A": 3.14, "Voronoi_volume_A3": 15.0, "Bader_charge_e": -0.07}, "top_over_the_lowest_form_eV": {"r²SCAN": 1.52}}, {"hop": 2, "between_forms": ["one that isn't listed", "one that isn't listed"], "atoms_that_move_A": [["Cu", 2.3], ["Cu", 2.26], ["Cu", 1.99]], "Cu_at_the_top": {"height_A": -1.32, "neighbours_A": {"Cu": [2.3, 2.3, 2.43, 2.47, 2.68, 2.81], "Al": [2.84]}, "next_atom_beyond_those_A": 2.89, "Voronoi_volume_A3": 14.8, "Bader_charge_e": -0.04}, "top_over_the_lowest_form_eV": {"r²SCAN": 1.52}}, {"hop": 3, "between_forms": ["E", "F"], "atoms_that_move_A": [["Ag", 2.04]], "Ag_at_the_top": {"height_A": -1.32, "neighbours_A": {"Cu": [2.41, 2.5, 2.55, 2.6], "Al": [2.61]}, "next_atom_beyond_those_A": 2.92, "Voronoi_volume_A3": 17.3, "Bader_charge_e": -0.38}, "top_over_its_two_ends_eV": {"r²SCAN": [0.56, 0.49]}, "top_over_the_lowest_form_eV": {"r²SCAN": 1.53}}, {"hop": 4, "between_forms": ["G", "D"], "atoms_that_move_A": [["Cu", 2.51]], "Cu_at_the_top": {"height_A": 0.25, "neighbours_A": {"O": [1.9, 2.29, 2.56], "Cu": [2.28], "Al": [2.37], "Ag": [2.39]}, "next_atom_beyond_those_A": 2.71, "Voronoi_volume_A3": 12.3, "Bader_charge_e": 0.25}, "top_over_its_two_ends_eV": {"r²SCAN": [0.46, 1.29]}, "top_over_the_lowest_form_eV": {"r²SCAN": 1.55}}], "lowest_route_along_[-101]": {"highest_hop": 4, "migration_barrier_eV": {"r²SCAN": 1.55, "PBEsol": 1.67, "RPBE": 1.35}}, "lowest_route_along_[1-21]": {"highest_hop": 4, "migration_barrier_eV": {"r²SCAN": 1.55, "PBEsol": 1.67, "RPBE": 1.35}}}, {"defect": "Ag as an interstitial, or on a site beside an interstitial Cu atom", "searched": {"PET-MAD": {"starts": 173, "forms": 47, "paths": 325}, "r²SCAN": {"forms": 11, "paths": 4, "further_tops_looked_at": 2}}, "forms": [{"form": "A", "Ag": {"height_A": -1.11, "neighbours_A": {"Cu": [2.62, 2.62, 2.62, 2.63, 2.66, 2.68, 2.9, 2.9, 2.91, 3.02, 3.03, 3.06]}, "next_atom_beyond_those_A": 3.31, "Voronoi_volume_A3": 15.8, "from_the_nearest_Cu_site_A": 0.34, "Bader_charge_e": -0.01}, "Cu_atom_farthest_off_a_site": {"height_A": 0.12, "neighbours_A": {"O": [2.1, 2.38, 2.39], "Cu": [2.32, 2.33, 2.57, 2.65, 2.66, 2.66], "Al": [2.66, 2.74]}, "next_atom_beyond_those_A": 2.82, "Voronoi_volume_A3": 11.3, "from_the_nearest_Cu_site_A": 2.07}, "Ag_to_that_A": 4.46, "host_atoms_well_off_their_sites": 1, "over_the_lowest_form_eV": {"r²SCAN": 0.0}}, {"form": "B", "Ag": {"height_A": -0.01, "neighbours_A": {"O": [2.32, 2.5, 2.51], "Cu": [2.39, 2.4, 2.59, 2.7, 2.7, 2.71, 2.83], "Al": [2.74, 2.88, 2.89]}, "next_atom_beyond_those_A": 3.09, "Voronoi_volume_A3": 12.5, "from_the_nearest_Cu_site_A": 1.98, "Bader_charge_e": 0.03}, "over_the_lowest_form_eV": {"r²SCAN": 0.81}}, {"form": "C", "Ag": {"height_A": -0.01, "neighbours_A": {"Cu": [2.27, 2.73, 2.79, 2.81, 2.86, 2.87, 2.89], "O": [2.41, 2.42, 2.51], "Al": [2.8, 2.88, 2.89]}, "next_atom_beyond_those_A": 3.0, "Voronoi_volume_A3": 13.4, "from_the_nearest_Cu_site_A": 1.45, "Bader_charge_e": 0.11}, "host_atoms_well_off_their_sites": 1, "over_the_lowest_form_eV": {"r²SCAN": 0.98}}], "main_hops": [{"hop": 1, "between_forms": ["one that isn't listed", "one that isn't listed"], "atoms_that_move_A": [["Ag", 2.29]], "Ag_at_the_top": {"height_A": 0.0, "neighbours_A": {"O": [2.17, 2.52], "Cu": [2.35, 2.43, 2.64], "Al": [2.57, 2.73]}, "next_atom_beyond_those_A": 2.84, "Voronoi_volume_A3": 14.0, "Bader_charge_e": -0.02}, "top_over_the_lowest_form_eV": {"r²SCAN": 1.39}}, {"hop": 2, "between_forms": ["B", "C"], "atoms_that_move_A": [["Ag", 4.18]], "Ag_at_the_top": {"height_A": -0.02, "neighbours_A": {"Cu": [2.3, 2.63, 2.65, 2.67, 2.71], "O": [2.32, 2.41, 2.74], "Al": [2.88]}, "next_atom_beyond_those_A": 2.93, "Voronoi_volume_A3": 13.8, "Bader_charge_e": 0.13}, "top_over_its_two_ends_eV": {"r²SCAN": [0.63, 0.46]}, "top_over_the_lowest_form_eV": {"r²SCAN": 1.44}}], "lowest_route_along_[-101]": {"hops_in_a_repeat": 5, "repeat_A": {"[-101]": 8.85, "[1-21]": 2.19}, "highest_hop": 2, "migration_barrier_eV": {"r²SCAN": 1.44, "PBEsol": 1.69, "RPBE": 1.0}}, "lowest_route_along_[1-21]": {"hops_in_a_repeat": 5, "repeat_A": {"[-101]": 8.85, "[1-21]": 2.19}, "highest_hop": 2, "migration_barrier_eV": {"r²SCAN": 1.44, "PBEsol": 1.69, "RPBE": 1.0}}}], "result": {"in the perfect crystal": {"carried_in_r²SCAN_by": "Ag in place of Cu, with one Cu vacancy", "activation_energy_eV": {"r²SCAN": 1.8, "PBEsol": 1.92, "RPBE": 1.56}}, "along [-101]": {"carried_in_r²SCAN_by": "Ag in place of Cu, with one Cu vacancy", "activation_energy_eV": {"r²SCAN": 1.78, "PBEsol": 1.89, "RPBE": 1.42}}, "along [1-21]": {"carried_in_r²SCAN_by": "Ag in place of Cu, with one Cu vacancy", "activation_energy_eV": {"r²SCAN": 1.78, "PBEsol": 1.89, "RPBE": 1.42}}, "easiest_top_over_the_lowest_state_in_the_perfect_crystal_eV": {"r²SCAN": 1.12, "PBEsol": 1.27, "RPBE": 0.86}, "easiest_direction_less_the_perfect_crystal_eV": {"r²SCAN": -0.02, "PBEsol": -0.03, "RPBE": -0.14}, "with_the_segregation_energy_counted": {"about": "That difference plus the segregation energy is the change in the activation energy of the flux of Ag, while it's dilute and in equilibrium with the perfect crystal. A strongly bound one soon fills its sites, and then gains less.", "easiest_direction_less_the_perfect_crystal_eV": {"r²SCAN": -0.68, "PBEsol": -0.65, "RPBE": -0.7}, "agreement": "The methods agree on the sign. In r²SCAN, PBEsol and RPBE that flux has a lower activation energy along the interface. They span 0.05 eV, or 7% of the largest."}, "log10_rates": {"about": "The common logarithm of (kT/h) exp(−E/kT), per second, with that activation energy as E. The prefactor is assumed, and entropies and correlation are left out, so it may be off by a few powers of ten.", "at_100_C": {"easiest direction": {"r²SCAN": -11.2, "PBEsol": -12.6, "RPBE": -6.3, "spread": 6.3}, "perfect crystal": {"r²SCAN": -11.4, "PBEsol": -13.0, "RPBE": -8.2, "spread": 4.8}}, "at_400_C": {"easiest direction": {"r²SCAN": -0.2, "PBEsol": -1.0, "RPBE": 2.5, "spread": 3.5}, "perfect crystal": {"r²SCAN": -0.3, "PBEsol": -1.2, "RPBE": 1.5, "spread": 2.7}}}}, "structures": {"of": "Ag in place of Cu, with one Cu vacancy, at the interface, relaxed in r²SCAN", "cell_A": [[8.8491, 2.1896, 0.0], [-6.3208, 6.5688, 0.0], [0.0, 0.0, 25.072]], "interface_at_z_A": 12.54, "symbols": "O O O O O O O O O O O O Al Al Al Al Cu Cu Cu Cu Cu Cu Cu Cu Cu Cu Cu Cu Cu Al Al Al Al O O O O O O O O O O O O Al Al Al Al Al Al Al Al O O O O O O O O O O O O Al Al Al Al Al Al Al Al O O O O O O O O O O O O Al Al Al Al Al Al Al Al Cu Cu Cu Cu Cu Cu Cu Cu Cu Cu Cu Cu Cu Cu Cu Cu Cu Cu Cu Cu Cu Cu Cu Cu Cu Cu Cu Cu Cu Cu Cu Cu Cu Cu Cu Cu Cu Cu Cu Cu Cu Cu Cu Cu Cu Cu Cu Cu Cu Cu Cu Cu Cu Cu Cu Cu Cu Cu Cu Cu Cu Cu Cu Cu Cu Cu Cu Cu Cu Cu Cu Cu Cu Cu Cu Cu Cu Cu Cu Cu Ag", "lowest_form_A": [[1.09, 8.31, 20.95], [-5.21, 5.55, 20.95], [0.33, 1.47, 20.95], [4.24, 5.03, 20.96], [-2.05, 2.28, 20.99], [-2.84, 4.76, 20.97], [-3.32, 7.21, 20.99], [-0.78, 6.64, 20.97], [4.77, 2.58, 20.96], [-0.18, 3.92, 20.97], [2.38, 3.34, 20.96], [1.58, 5.84, 20.99], [3.16, 6.22, 21.51], [6.34, 2.92, 21.51], [-1.26, 5.11, 21.52], [1.89, 1.81, 21.51], [3.82, 5.11, 23.73], [2.57, 7.31, 23.79], [7.57, 2.88, 23.79], [-2.49, 2.88, 23.58], [-3.76, 5.08, 23.58], [1.24, 0.76, 23.79], [0.01, 2.96, 23.58], [-1.26, 5.11, 23.91], [-2.58, 7.28, 23.58], [2.52, 2.94, 23.73], [1.28, 5.16, 23.58], [-0.04, 7.29, 23.58], [5.05, 2.9, 23.73], [4.46, 1.12, 13.64], [1.25, 4.35, 13.68], [-6.31, 6.65, 13.66], [5.78, 5.48, 13.68], [0.24, 5.58, 14.36], [-2.35, 6.19, 14.35], [-1.55, 3.67, 14.32], [3.4, 2.29, 14.34], [0.82, 2.84, 14.32], [-4.74, 6.91, 14.36], [-4.18, 4.48, 14.3], [2.09, 7.29, 14.34], [2.82, 4.72, 14.32], [-1.08, 1.2, 14.32], [5.21, 3.99, 14.35], [-0.3, 8.0, 14.31], [-1.24, 5.12, 15.3], [1.92, 1.84, 15.29], [3.2, 6.22, 15.26], [6.35, 2.93, 15.28], [-0.61, 2.57, 15.51], [-3.77, 5.85, 15.63], [3.82, 3.66, 15.63], [0.66, 6.94, 15.63], [6.74, 4.29, 16.53], [0.53, 1.5, 16.53], [-0.26, 4.09, 16.53], [3.58, 7.57, 16.53], [-2.62, 4.78, 16.55], [2.9, 0.82, 16.55], [2.32, 3.2, 16.55], [4.97, 2.58, 16.54], [4.17, 5.2, 16.53], [-0.85, 6.48, 16.55], [1.81, 5.87, 16.53], [7.32, 1.9, 16.54], [-6.3, 6.59, 17.44], [-3.13, 3.29, 17.45], [-1.88, 7.67, 17.46], [1.27, 4.38, 17.45], [-1.25, 5.11, 17.9], [1.9, 1.83, 17.9], [3.17, 6.21, 17.89], [6.34, 2.93, 17.89], [0.86, 3.02, 18.76], [-1.77, 3.62, 18.77], [-0.97, 1.04, 18.76], [-2.29, 6.3, 18.77], [-4.92, 6.9, 18.75], [-4.12, 4.32, 18.76], [5.29, 4.12, 18.76], [2.66, 4.71, 18.76], [3.46, 2.13, 18.77], [2.13, 7.4, 18.75], [-0.5, 8.0, 18.76], [0.3, 5.42, 18.76], [-0.63, 2.56, 19.79], [-3.79, 5.84, 19.79], [3.8, 3.65, 19.8], [0.64, 6.93, 19.79], [-6.32, 6.57, 20.02], [5.68, 5.48, 20.03], [4.43, 1.1, 20.03], [1.27, 4.37, 20.03], [5.02, 4.34, 0.68], [3.77, 6.54, 0.7], [-6.36, 6.54, 0.74], [-1.3, 2.18, 0.66], [-2.6, 4.31, 0.68], [-3.82, 6.51, 0.66], [1.2, 2.18, 0.7], [-0.0, 4.34, 0.7], [-1.33, 6.58, 0.7], [3.73, 2.15, 0.66], [2.48, 4.37, 0.67], [1.19, 6.54, 0.65], [6.27, 2.14, 0.69], [6.24, 3.59, 2.74], [4.96, 5.77, 2.76], [-5.14, 5.78, 2.77], [-0.09, 1.41, 2.77], [-1.35, 3.59, 2.75], [-2.61, 5.77, 2.74], [2.43, 1.39, 2.73], [1.18, 3.59, 2.77], [-0.1, 5.78, 2.74], [4.96, 1.41, 2.75], [3.7, 3.59, 2.73], [2.43, 5.79, 2.74], [1.17, 7.97, 2.75], [-2.65, 2.83, 4.83], [-3.91, 5.02, 4.82], [1.13, 0.65, 4.84], [-0.13, 2.84, 4.84], [-1.39, 5.02, 4.83], [-2.66, 7.21, 4.8], [2.39, 2.83, 4.83], [1.13, 5.03, 4.82], [-0.14, 7.22, 4.8], [4.92, 2.84, 4.8], [3.65, 5.02, 4.81], [2.39, 7.23, 4.82], [7.45, 2.84, 4.84], [-1.43, 2.09, 6.96], [-2.69, 4.26, 6.9], [-3.96, 6.46, 6.9], [1.08, 2.08, 6.94], [-0.17, 4.26, 6.92], [-1.44, 6.46, 6.86], [3.6, 2.07, 6.86], [2.34, 4.27, 6.9], [1.08, 6.47, 6.88], [6.14, 2.08, 6.87], [4.88, 4.25, 6.87], [3.62, 6.46, 6.84], [-6.5, 6.48, 6.92], [-0.21, 1.32, 9.09], [-1.49, 3.51, 9.07], [-2.72, 5.71, 8.94], [2.29, 1.33, 9.0], [1.04, 3.51, 9.04], [-0.23, 5.67, 8.95], [4.82, 1.32, 8.89], [3.56, 3.49, 8.92], [2.3, 5.72, 8.93], [1.04, 7.9, 8.94], [6.12, 3.49, 8.99], [4.83, 5.67, 8.88], [-5.27, 5.7, 8.93], [1.06, 0.48, 11.12], [-1.6, 4.99, 11.15], [-2.78, 7.18, 11.05], [2.32, 2.81, 11.09], [1.01, 5.03, 11.11], [-0.35, 7.13, 10.89], [4.82, 2.71, 10.97], [3.51, 4.97, 10.92], [2.31, 7.16, 11.01], [-2.88, 2.71, 11.09], [-4.03, 4.86, 10.87], [0.79, 6.89, 12.86], [3.83, 3.68, 12.87], [-3.75, 5.96, 12.87], [-1.52, 0.46, 11.15], [-0.28, 2.74, 11.51]], "top_of_the_easiest_route_A": [[1.09, 8.31, 20.95], [-5.21, 5.55, 20.95], [0.33, 1.47, 20.95], [4.24, 5.03, 20.96], [-2.05, 2.28, 20.99], [-2.84, 4.76, 20.97], [-3.32, 7.21, 20.99], [-0.78, 6.64, 20.97], [4.77, 2.58, 20.96], [-0.18, 3.92, 20.97], [2.38, 3.34, 20.96], [1.58, 5.84, 20.99], [3.16, 6.22, 21.51], [6.34, 2.92, 21.51], [-1.26, 5.11, 21.52], [1.89, 1.81, 21.51], [3.82, 5.11, 23.73], [2.57, 7.31, 23.79], [7.57, 2.88, 23.79], [-2.49, 2.88, 23.58], [-3.76, 5.08, 23.58], [1.24, 0.76, 23.79], [0.01, 2.96, 23.58], [-1.26, 5.11, 23.91], [-2.58, 7.28, 23.58], [2.52, 2.94, 23.73], [1.28, 5.16, 23.58], [-0.04, 7.29, 23.58], [5.05, 2.9, 23.73], [4.49, 1.1, 13.68], [1.19, 4.42, 13.71], [-6.34, 6.54, 13.71], [5.66, 5.61, 13.74], [0.14, 5.6, 14.33], [-2.41, 6.19, 14.36], [-1.63, 3.65, 14.36], [3.39, 2.29, 14.35], [0.77, 2.89, 14.34], [-4.78, 6.94, 14.34], [-4.28, 4.55, 14.34], [2.04, 7.23, 14.33], [2.8, 4.72, 14.33], [-1.06, 1.16, 14.41], [5.22, 4.02, 14.32], [-0.33, 8.08, 14.35], [-1.27, 5.13, 15.3], [1.88, 1.87, 15.28], [3.12, 6.23, 15.29], [6.3, 2.93, 15.36], [-0.62, 2.59, 15.56], [-3.81, 5.88, 15.65], [3.77, 3.67, 15.64], [0.62, 6.95, 15.51], [6.72, 4.3, 16.55], [0.51, 1.51, 16.54], [-0.3, 4.1, 16.55], [3.54, 7.58, 16.56], [-2.66, 4.79, 16.55], [2.87, 0.84, 16.55], [2.28, 3.21, 16.55], [4.92, 2.62, 16.57], [4.14, 5.21, 16.53], [-0.88, 6.5, 16.54], [1.77, 5.88, 16.53], [7.28, 1.9, 16.56], [-6.34, 6.59, 17.45], [-3.16, 3.3, 17.46], [-1.9, 7.68, 17.46], [1.25, 4.4, 17.45], [-1.27, 5.12, 17.9], [1.89, 1.84, 17.9], [3.15, 6.22, 17.9], [6.32, 2.93, 17.92], [0.85, 3.03, 18.76], [-1.78, 3.62, 18.77], [-0.98, 1.05, 18.77], [-2.31, 6.31, 18.77], [-4.94, 6.91, 18.76], [-4.14, 4.33, 18.76], [5.28, 4.12, 18.77], [2.65, 4.72, 18.76], [3.44, 2.14, 18.77], [2.11, 7.4, 18.76], [-0.52, 8.0, 18.77], [0.28, 5.42, 18.77], [-0.64, 2.56, 19.79], [-3.79, 5.84, 19.79], [3.79, 3.65, 19.8], [0.63, 6.93, 19.79], [-6.32, 6.57, 20.02], [5.68, 5.48, 20.03], [4.43, 1.1, 20.03], [1.26, 4.37, 20.03], [5.1, 4.32, 0.66], [3.84, 6.53, 0.68], [-6.3, 6.52, 0.73], [-1.22, 2.17, 0.65], [-2.53, 4.29, 0.68], [-3.75, 6.5, 0.64], [1.28, 2.16, 0.69], [0.07, 4.32, 0.68], [-1.25, 6.56, 0.7], [3.8, 2.13, 0.65], [2.56, 4.35, 0.66], [1.26, 6.52, 0.64], [6.34, 2.11, 0.68], [6.38, 3.55, 2.71], [5.1, 5.73, 2.74], [-5.0, 5.74, 2.73], [0.05, 1.37, 2.75], [-1.21, 3.56, 2.72], [-2.48, 5.74, 2.72], [2.57, 1.35, 2.72], [1.33, 3.55, 2.74], [0.04, 5.74, 2.72], [5.1, 1.38, 2.74], [3.84, 3.55, 2.71], [2.57, 5.75, 2.71], [1.3, 7.93, 2.73], [-2.46, 2.78, 4.77], [-3.72, 4.97, 4.78], [1.33, 0.59, 4.79], [0.07, 2.79, 4.79], [-1.19, 4.97, 4.81], [-2.46, 7.15, 4.79], [2.61, 2.78, 4.79], [1.34, 4.97, 4.78], [0.06, 7.16, 4.79], [5.13, 2.78, 4.79], [3.85, 4.97, 4.78], [2.59, 7.16, 4.78], [7.65, 2.78, 4.79], [-1.18, 2.02, 6.85], [-2.44, 4.2, 6.84], [-3.71, 6.38, 6.86], [1.36, 2.01, 6.83], [0.1, 4.2, 6.87], [-1.17, 6.39, 6.88], [3.89, 2.0, 6.86], [2.62, 4.19, 6.86], [1.34, 6.37, 6.84], [6.4, 2.0, 6.85], [5.14, 4.2, 6.82], [3.86, 6.4, 6.82], [-6.24, 6.39, 6.85], [0.14, 1.27, 8.88], [-1.16, 3.44, 8.92], [-2.4, 5.63, 8.92], [2.65, 1.23, 8.92], [1.37, 3.41, 8.94], [0.11, 5.59, 8.97], [5.18, 1.23, 8.99], [3.91, 3.41, 8.9], [2.62, 5.61, 8.92], [1.36, 7.74, 8.86], [6.41, 3.42, 8.87], [5.14, 5.63, 8.83], [-4.97, 5.61, 8.9], [1.45, 0.45, 10.97], [-1.14, 4.84, 11.06], [-2.38, 7.05, 11.08], [2.63, 2.65, 10.97], [1.41, 4.8, 11.06], [0.11, 6.94, 11.06], [5.14, 2.65, 11.1], [3.93, 4.86, 10.89], [2.73, 6.95, 11.05], [6.92, 3.84, 12.79], [-2.48, 2.73, 10.86], [-3.64, 4.82, 10.88], [3.71, 3.63, 12.87], [-3.77, 6.03, 12.86], [0.1, 2.69, 11.06], [-1.07, 0.35, 10.98]]}, "notes_on_the_results": {"doubts": ["For Ag as an interstitial, or on a site beside an interstitial Cu atom, at the interface: the host can rebuild around it into a structure that is 0.09 eV lower in r²SCAN, at the relaxations' settings. That was set aside, so its forms here are only metastable, and a route through rebuilt ones might have a lower top."]}, "run_times": ["search for forms and paths on the learned potential PET-MAD, 20 runs (107 to 176 atoms): 2 to 5,897 s each on 8 vCPUs (AMD EPYC, AMD EPYC 9755, Intel Xeon).", "search for forms and paths on the learned potential PET-MAD, 3 runs (174 to 176 atoms): 35 to 4,828 s each on 16 vCPUs (AMD EPYC, AMD EPYC 9755).", "force constants on the learned potential PET-MAD, from which DFT's optimiser starts, 47 runs (174 to 176 atoms): 45 to 132 s each on 8 vCPUs (AMD EPYC, AMD EPYC 9755, Intel Xeon).", "r²SCAN relaxations of forms, paths and saddles in the DFT code, 35 runs (174 to 176 atoms): 203 to 1,999 s each on 16 vCPUs (AMD EPYC, AMD EPYC 9755, Intel Xeon, Intel Xeon 6975P-C, Intel Xeon Platinum 8488C).", "r²SCAN single point, with a search for lower electronic states, in the DFT code, 7 runs (107 to 175 atoms): 441 to 1,240 s each on 16 vCPUs (AMD EPYC, Intel Xeon 6975P-C).", "PBEsol stresses of the perfect crystal, for its lattice, in the DFT code (1 atoms): 4 s on 16 vCPUs (AMD EPYC).", "PBEsol single point, with a search for lower electronic states, in the DFT code, 5 runs (107 to 175 atoms): 281 to 779 s each on 16 vCPUs (AMD EPYC, Intel Xeon 6975P-C).", "RPBE stresses of the perfect crystal, for its lattice, in the DFT code (1 atoms): 5 s on 16 vCPUs (AMD EPYC).", "RPBE single point, with a search for lower electronic states, in the DFT code, 5 runs (107 to 175 atoms): 298 to 1,241 s each on 16 vCPUs (AMD EPYC, AMD EPYC 9755, Intel Xeon, Intel Xeon 6975P-C).", "r²SCAN relaxations of forms, paths and saddles in the DFT code, 18 runs (174 to 176 atoms): 13 to 54 s each on one H100.", "r²SCAN single point, with a search for lower electronic states, in the DFT code, 17 runs (108 to 176 atoms): 37 to 77 s each on one H100.", "PBEsol single point, with a search for lower electronic states, in the DFT code, 8 runs (108 to 176 atoms): 24 to 45 s each on one H100.", "RPBE single point, with a search for lower electronic states, in the DFT code, 8 runs (108 to 176 atoms): 25 to 41 s each on one H100.", "r²SCAN relaxations of forms, paths and saddles in the DFT code, 5 runs (107 to 108 atoms): 171 to 806 s each on 8 vCPUs (AMD EPYC, AMD EPYC 9755, Intel Xeon 6975P-C)."]}